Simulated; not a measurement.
{"formula": "AgAlGeO4", "space_group": "I-4", "property": "Seebeck coefficient against doping and temperature", "of": {"carriers": "holes"}, "method": {"name": "Boltzmann equation at a constant relaxation time, on r²SCAN's bands with spin–orbit coupling", "program": "The DFT code and BoltzTraP2 26.3.1", "known_error": "In our only tests with gaps over 1 eV in r²SCAN, on three oxides and TiCoSb, whose gaps reach 2.2 eV, it fell short of all 14 measured coefficients, typically by a third."}, "notes": ["BoltzTraP2 interpolated the bands from 161 k-points that symmetry leaves distinct, and misses further points near the edges by about 1 meV.", "Each mass is that of one parabolic band with as many holes and the same conductivity or Seebeck coefficient.", "The values without an axis are for grains of all orientations side by side.", "While one sign of carrier conducts, the coefficient depends on how the relaxation time changes with energy, and not on its length. The second set of values has scattering in proportion to the density of states, which in doped crystals missed measurements by more, nearly always falling short, and sometimes had the wrong sign.", "Doping only moves the Fermi level in the static crystal's bands, which is crude at 10²¹ per cm³. Phonon drag and polarons are left out, and whether the crystal can be so doped or so heated isn't calculated.", "The remaining notes are on the crystal's structure and ground state.", "r²SCAN puts Cu's and Ag's filled d levels too high, so such a compound's gap is typically 0.8 to 1.5 eV too narrow, and can close."], "caution": "Some of these results are doubtful; see the notes after them.", "structure": {"cell": {"a": 5.059, "c": 7.82}, "sites": [["Ag", "2a", 0, 0, 0], ["Al", "2b", 0, 0, 0.5], ["Ge", "2c", 0, 0.5, 0.25], ["O", "8g", 0.1417, 0.2533, 0.3764]], "relaxed_in": "r²SCAN", "starting_structure": "a calculated one from the Alexandria database"}, "values": {"net_doping_per_cm3": [1e+18, 1e+19, 1e+20, 1e+21], "seebeck_coefficient_microvolt_per_K": {"300 K": [776, 578, 380, 191], "600 K": [830, 632, 434, 234], "900 K": [845, 647, 448, 247]}, "seebeck_coefficient_with_scattering_by_density_of_states_microvolt_per_K": {"300 K": [709, 511, 315, 142], "600 K": [803, 604, 406, 213], "900 K": [836, 637, 439, 241]}, "seebeck_coefficient_by_axis_microvolt_per_K": {"a": {"300 K": [775, 577, 380, 190], "600 K": [829, 631, 432, 233], "900 K": [844, 645, 447, 246]}, "c": {"300 K": [784, 586, 388, 199], "600 K": [841, 643, 444, 246], "900 K": [855, 657, 458, 258]}}, "conductivity_over_relaxation_time_1e18_per_ohm_m_s": {"300 K": [0.0061, 0.061, 0.61, 5.7], "600 K": [0.0045, 0.045, 0.45, 4.3], "900 K": [0.0035, 0.035, 0.35, 3.4]}, "conductivity_over_relaxation_time_by_axis_1e18_per_ohm_m_s": {"a": {"300 K": [0.0082, 0.082, 0.81, 7.7], "600 K": [0.006, 0.06, 0.6, 5.7], "900 K": [0.0046, 0.046, 0.46, 4.4]}, "c": {"300 K": [0.002, 0.02, 0.2, 1.9], "600 K": [0.0016, 0.016, 0.16, 1.5], "900 K": [0.0013, 0.013, 0.13, 1.2]}}, "fermi_level_below_the_valence_band_top_eV": {"300 K": [-0.17, -0.11, -0.05, 0.02], "600 K": [-0.4, -0.28, -0.16, -0.03], "900 K": [-0.64, -0.46, -0.28, -0.1]}, "conductivity_mass_in_electron_masses": {"300 K": [4.6, 4.6, 4.6, 4.9], "600 K": [6.2, 6.2, 6.2, 6.5], "900 K": [8.0, 8.0, 8.0, 8.4]}, "seebeck_mass_in_electron_masses": {"300 K": [8.9, 8.9, 8.9, 8.9], "600 K": [6.8, 6.8, 6.8, 6.4], "900 K": [5.1, 5.1, 5.0, 4.8]}, "highest_power_factor_over_relaxation_time_1e10_W_per_m_K2_s": {"300 K": 21, "600 K": 24, "900 K": 21}, "doping_at_that_power_factor_per_cm3": {"300 K": 1e+21, "600 K": 1e+21, "900 K": 1e+21}, "seebeck_coefficient_at_that_power_factor_microvolt_per_K": {"300 K": 191, "600 K": 234, "900 K": 247}, "gap_of_these_bands_eV": 2.1}, "ground_state": {"method": "r²SCAN", "program": "dft", "energy_above_hull_meV_per_atom": 63, "magnetic_order": "none"}, "notes_on_the_results": {"notes": ["The bands have a gap of 2.10 eV, against a gap of 2.17 eV without spin–orbit coupling.", "Within 0.3 eV of their top, the valence bands have maxima at a point near k = (0.06, 0.62, 0) (4 valleys, in one spin–orbit branch) and at the zone-boundary point k = (0.5, 0, 0.5) (4 valleys, in one spin–orbit branch, 0.04 eV lower). Here k is in the reciprocal axes of the conventional cell. Valleys with a barrier of under 15 meV between them count as one. Where the coupling parts the spins, a valley that is named for a point may lie beside it.", "The highest power factor is sought among the dopings of 10¹⁷ to 10²¹ per cm³ that give the coefficient the carriers' own sign, and leave the Fermi level within 0.5 eV of the gap. At 300, 600 and 900 K it is still rising at one of those limits."]}, "run_times": {"this_property": ["r²SCAN+SOC single point with band energies, 2 runs (7 atoms, 5×5×5 k-mesh): 7 s (bands at 113 k-points) and 9 s (bands at 67 k-points) on 16 vCPUs (AMD EPYC).", "r²SCAN+SOC single point with band energies (7 atoms, 5×5×5 k-mesh, bands at 21 k-points): 25 s on 4 vCPUs (Intel Xeon).", "BoltzTraP2, band interpolation and Boltzmann transport (7 atoms, 10 bands, 161 irreducible k-points): 9 s on 4 vCPUs (AMD EPYC).", "BoltzTraP2, band interpolation and search for valleys (7 atoms, 10 bands, 161 irreducible k-points): 3 s on 4 vCPUs (AMD EPYC).", "Together these used 6.7 vCPU-minutes."]}}